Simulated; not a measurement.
{"formula": "Li6CrBr8", "space_group": "I4/mmm", "property": "magnetic ordering temperature, exchange couplings and magnons", "method": {"name": "r²SCAN+U (U = 1 eV on Cr) fit to collinear orders' energies, with a classical Monte Carlo", "program": "The DFT code and UppASD 6.0.2", "known_error": "On oxides and fluorides with a U it was mostly too low, and came within a quarter of the measured ordering temperature for 7 of 9 in our first test but only 1 of 11 in a second, where it gave 0.1 to 2 times the measured one, and it was far too high for a ferromagnetic iodide."}, "notes": ["The couplings are from the energies of collinear orders, with the relaxed crystal held. 6 runs were made, in cells of up to 30 atoms. The k-meshes have 15 to 18 points.", "The Curie–Weiss temperature is much rougher than an ordering temperature, and can have the wrong sign where couplings compete.", "A coupling's neighbours are the number of such pairs that an atom of its first site has, on average.", "With the same couplings, quantum spins S would have mean-field and Curie–Weiss temperatures (S + 1)/S times as large as these classical ones.", "With a U the couplings and magnons may still be too strong. Classical spins order too low, which can hide that in the temperature.", "The remaining notes are on the crystal's structure and ground state.", "In our tests on five chlorides and bromides, the gap in r²SCAN with a U was up to 1.5 eV too narrow.", "r²SCAN+U can choose the wrong magnetic order, or give one to a crystal that really has none.", "With a U, an order of the d orbitals can distort a crystal far more than it really does."], "values": {"curie_temperature_K": 7.8, "mean_field_temperature_K": 10, "curie_weiss_temperature_K": 10, "model_keeps_the_order": true, "magnon_bandwidth_meV": 3.0, "spin_wave_stiffness_meV_Å2": 12, "exchange_stiffness_pJ_per_m": 0.06, "mean_spins_with_what_they_induce_μB": {"Cr": 4.0}, "chief_couplings": [{"pair": "Cr–Cr", "distance_Å": 7.68, "neighbours": 4, "J_meV": -0.08}, {"pair": "Cr–Cr", "distance_Å": 7.81, "neighbours": 8, "J_meV": 0.38}]}, "structure": {"cell": {"a": 7.68, "c": 11.227}, "sites": [["Li", "4c", 0, 0.5, 0], ["Li", "8f", 0.25, 0.25, 0.25], ["Cr", "2a", 0, 0, 0], ["Br", "4d", 0, 0.5, 0.25], ["Br", "4e", 0, 0, 0.257], ["Br", "8h", 0.2379, 0.2379, 0]], "relaxed_in": "r²SCAN+U (U = 1 eV on Cr)", "starting_structure": "a calculated one from the Alexandria database"}, "ground_state": {"method": "r²SCAN+U", "program": "dft", "energy_above_hull_meV_per_atom": 12, "magnetic_order": "ferromagnetic"}, "notes_on_the_results": {"notes": ["They are fitted to E = −Σ J e·e over pairs of unit vectors, so a positive J favours parallel spins. There are 2 couplings, out to 7.8 Å, which take in those of longer bonds. The fit misses the energies by 0.03 meV per spin, where those energies span 3.0 meV per spin.", "All of one atom's couplings add up to: Cr +2.68 meV.", "In the model this order is stable against every small turn, so no spiral, canting or other order lies lower.", "The magnons are from linear spin-wave theory without anisotropy. Their stiffness is the geometric mean of three principal values that run from 8.6 to 24 meV Å².", "The remaining notes are on the crystal's structure and ground state.", "The crystal's relaxation began in space group Fm-3m with 15 atoms in the primitive cell, and didn't keep that symmetry."]}, "run_times": {"this_property": ["r²SCAN+U single point, 4 runs (30 atoms, spin-polarised): from 38 s (16 k-points) to 59 s (18 k-points) on 4 vCPUs (Intel Xeon), summing to 3.4 min.", "r²SCAN+U single point, 2 runs (30 atoms, 15 k-points, spin-polarised): 6 to 15 s each on 16 vCPUs (Intel Xeon).", "UppASD, classical Heisenberg Monte Carlo temperature scan with the model's ground state and spin waves (1 spin and 6 couplings per cell, supercells of some thousands of spins): 17 s on 16 vCPUs (AMD EPYC).", "Together these used 24 vCPU-minutes."]}}